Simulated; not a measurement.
{"formula": "SrPt2InSb", "space_group": "P2_1/m", "property": "optical response and colour of a metal", "method": {"name": "r²SCAN", "program": "dft", "known_error": "In our tests on 21 metals, its reflectance near 633 nm missed the measured one by 4 percentage points in the median, but by 19 to 28 in copper, TiN and AuAl₂, and in an earlier test by 38 in VN."}, "notes": ["The spectrum is that of independent particles, without local fields or spin–orbit coupling. The free electrons' damping isn't calculated, but taken as 0.1 eV. The transitions between bands are smeared by 0.1 eV, and their lifetimes, which would smooth peaks and dips, are left out.", "A reflectance is a flat surface's at normal incidence, and the colour is that of its mirror reflection in daylight. They and ε are means over polarisations. The film is free-standing and has that mean ε, and the sunlight is AM1.5G. The sphere is far smaller than the wavelength, and a value for a range is a mean over photon energy.", "The lowest plasmon is taken as the first energy at which ε₁ rises through zero with an ε₂ under 2, or under 5 if that zero is sharp. The strongest peak of energy loss can lie far higher. Over 8 eV ε₁ often grazes zero, so the plasmon can be many eV wide, and another zero could have counted. Its energy hasn't been tested against measurement."], "values": {"unscreened_plasma_energy_of_free_electrons_eV": 4.51, "least_unscreened_plasma_energy_over_polarisations_eV": 3.99, "polarisation_of_plasmon_and_onset": "in the direction in which the crystal conducts best", "lowest_plasmon_eV": 12.49, "interband_onset_eV": null, "reflectance_percent": {"450 nm": 41, "550 nm": 58, "633 nm": 62, "650 nm": 62}, "permittivity_at_633_nm": {"ε1": -6.1, "ε2": 14}, "interband_ε2": {"0.5 eV": 59, "0.75 eV": 34, "1 eV": 25, "1.25 eV": 19, "1.5 eV": 17, "2 eV": 13, "3 eV": 7.3, "5 eV": 6.1}, "plasmonic_quality_−ε1/ε2_at_633_nm": 0.43, "colour_CIELAB": {"L*": 80, "a*": -3, "b*": 15, "C*": 16}, "sunlight_absorbed_by_an_opaque_piece_percent": 39, "daylight_through_a_10_nm_film_percent": 36, "width_of_hyperbolic_range_eV": 0.0, "absorption_of_a_small_sphere_in_water_um2_per_um3": {"400 to 700 nm": 28, "700 to 1350 nm": 6.2}, "mean_interband_ε2_from_800_to_2500_nm": 28}, "structure": {"cell": {"a": 4.73, "b": 4.566, "c": 10.745, "beta": 92.19}, "sites": [["Sr", "2e", 0.2365, 0.25, 0.2431], ["Pt", "2e", 0.2652, 0.25, 0.6357], ["Pt", "2e", 0.8154, 0.25, 0.0035], ["In", "2e", 0.7543, 0.25, 0.5039], ["Sb", "2e", 0.3013, 0.25, 0.8791]], "relaxed_in": "r²SCAN", "starting_structure": "a calculated one from the Open Quantum Materials Database"}, "ground_state": {"method": "r²SCAN", "program": "dft", "energy_above_hull_meV_per_atom": 35, "magnetic_order": "none"}, "notes_on_the_results": {"notes": ["The free electrons' plasma energy is 4.51 eV (5.1 along b, 4.3 at 22° from a and 4.0 at 24° from c). The plasmon is given for light polarised in the direction in which the crystal conducts best. That polarisation's ε₁ first rises through zero at 2.95 eV, but with an ε₂ of 8.1 that is too damped to count as a plasmon. The lowest zero that is sharp, or has little loss, is the plasmon at 12.49 eV.", "For light polarised in the direction in which the crystal conducts best, the ε₂ of the transitions between bands is already over 1 at 0.3 eV, the lowest energy that is looked at, so no onset is given. A clear window, in which it stays under 1 just above the plasmon, is looked for only where the plasmon lies under 5 eV.", "At 633 nm, by axis, ε is −12 + 8.9i along c, −3.8 + 14i along b and −2.1 + 20i along a. Depending on the polarisation, the reflectance runs from 54 to 74%, a contrast of 20 points.", "Between 0.5 and 5 eV, a small sphere of it in water absorbs with its most prominent peak at 2.64 eV, where its cross-section for each volume is 45 μm² per μm³ and ε is −2.6 + 3.5i for the polarisation that absorbs most. By 5 eV that cross-section has risen further, to 63. The sphere's plasmon needs ε₁ near −3.5 and a small ε₂.", "From 3.13 eV to 6.60 eV, ε₁ is negative for one polarisation and positive for another, and that is the widest of several such stretches. But to count as hyperbolic it has to be larger in size than ε₂ in both, and no such range is 0.05 eV wide. Within that stretch it comes nearest at 3.75 eV, where ε is −1.6 + 7.5i nearly perpendicular to the bc plane and 1.4 + 6.2i at 8° from c."]}, "run_times": {"this_property": ["r²SCAN single point with independent-particle optics (10 atoms, 252 k-points, 126-point k-mesh for the optics, 174 bands, k·p interpolation between the k-points): 2.6 min on 4 vCPUs (AMD EPYC)."]}}